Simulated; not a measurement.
{"formula": "Cu4TiSe4", "space_group": "I-42m", "property": "surface energy and band edges", "of": {"face": "(1 0 1)", "terminations": ["half a plane of Cu, with Se at 0.63 Å, Cu at 1.27 Å, Se at 1.89 Å and CuTi at 2.51 Å beneath it as cut", "half a plane of Cu, with Se at 0.63 Å, Cu at 1.27 Å, Se at 1.89 Å and CuTi at 2.52 Å beneath it as cut"]}, "method": {"name": "r²SCAN on a slab, with HSE06 for the band edges that are marked so", "program": "dft", "known_error": "In our tests on ten faces, ionisation energies were on average 0.4 eV off in HSE06 and 0.8 in r²SCAN, and up to 1.1 and 1.7 too low (MgO), and seven faces' affinities 0.3 and 0.4 eV off on average, and up to 0.9 and 1.2; the surface energy is untested."}, "notes": ["The band edges are the crystal's own, and leave out the face's states in the gap, which either side may hold.", "The cut leaves half of one plane on each side, and a face that ends in a whole plane can have very different values.", "The slab's two sides differ, so its energy and stress are their means, and any pair of numbers is in the order of the terminations.", "The slab is bare and stoichiometric. A learned potential (PET-OMat) chose its cut and starting positions, from which r²SCAN relaxed it, with its middle held. A reconstruction may have been missed.", "The remaining notes are on the crystal's structure and ground state.", "r²SCAN puts Cu's and Ag's filled d levels too high, so such a compound's gap is typically 0.6 to 1.1 eV too narrow, and can close."], "structure": {"cell": {"a": 5.627, "c": 11.209}, "sites": [["Cu", "4c", 0, 0.5, 0], ["Cu", "4e", 0, 0, 0.2472], ["Ti", "2a", 0, 0, 0], ["Se", "8i", 0.2506, 0.2506, 0.375]], "relaxed_in": "r²SCAN", "starting_structure": "a calculated one, made by putting other elements into a structure from the Materials Project or the Crystallography Open Database and relaxing it with the learned potential PET-OMat", "slab": {"atoms": 72, "thickness_A": 20.1, "surface_cell": {"a": 6.87, "b": 10.51, "gamma": 102.5}}}, "values": {"mean_surface_energy_J_per_m2": 0.54, "ionisation_energy_eV": [4.87, 4.86], "electron_affinity_eV": [3.45, 3.44], "ionisation_energy_hse06_eV": [5.3, 5.29], "electron_affinity_hse06_eV": [3.21, 3.2], "empty_surface_states_below_conduction_bottom_eV": 0.11, "mean_tensile_surface_stress_averaged_over_directions_N_per_m": -0.7, "outer_atoms_move_out_from_slab_middle_A": [{"Cu": -0.24}, {"Cu": -0.24}]}, "ground_state": {"method": "r²SCAN", "program": "dft", "energy_above_hull_meV_per_atom": 0, "magnetic_order": "none"}, "notes_on_the_results": {"notes": ["The cut breaks 11.3 Cu–Se (2.43 to 2.46 Å) bonds per nm², besides 2.8 Cu–Ti (2.81 Å) contacts, for the two new faces together.", "Another cut of this face gives 0.55 J/m²."]}, "run_times": {"this_property": ["The learned potential PET-OMat, first guess at the structure, which DFT may not use (9 atoms): 11 s on 4 vCPUs (Intel Xeon).", "The learned potential PET-OMat, screening and relaxations of candidate slabs, 3 runs (at most 128 atoms): from 44 s (1 face) to 6.4 min (13 faces) on 16 vCPUs (AMD EPYC), summing to 8.6 min.", "r²SCAN single point, 12 runs (cell with vacuum): from 17 s (36 atoms, 9 k-points) to 2.8 min (36 atoms, 80 k-points) on 16 vCPUs (Intel Xeon), summing to 15 min.", "r²SCAN single point, 11 runs: from 25 s (9 atoms, 80 k-points) to 6.1 min (9 atoms, 1,040 k-points) on 4 vCPUs (Intel Xeon), summing to 15 min.", "r²SCAN relaxation in a fixed cell, 8 runs (cell with vacuum): from 18 s (36 atoms, 9 k-points, 2 steps) to 2.4 min (72 atoms, 6 k-points, 5 steps) on 16 vCPUs (Intel Xeon), summing to 9.9 min.", "r²SCAN single point with band energies, 4 runs (cell with vacuum): from 41 s (36 atoms, 16 k-points, bands at 17 k-points) to 4.8 min (72 atoms, 6 k-points, bands at 17 k-points) on 16 vCPUs (Intel Xeon), summing to 11 min.", "r²SCAN single point with band energies (9 atoms, 75 k-points, bands at 1 k-point): 16 s on 4 vCPUs (Intel Xeon).", "HSE06 single point with band energies (9 atoms, 75 k-points, bands at 6 k-points): 43 s on 16 vCPUs (Intel Xeon).", "HSE06 single point, 4 runs (cell with vacuum): from 1.7 min (27 atoms, 9 k-points) to 4.7 min (36 atoms, 9 k-points) on 16 vCPUs (Intel Xeon), summing to 12 min.", "Together these used 16 vCPU-hours.", "These runs were for 5 cuts of its faces together."]}}